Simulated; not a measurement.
{"formula": "C14H18Cl2N6O6", "space_group": "P-1", "property": "spin–orbit splittings at the band edges", "method": {"name": "r²SCAN with spin–orbit coupling", "program": "dft", "known_error": "In our tests on 11 semiconductors with no atom heavier than tellurium, r²SCAN's split-off energies were typically 5% under the measured ones (in Carrier and Wei, arXiv:cond-mat/0403409), while its gaps are usually too narrow, and its spin splittings have had only one test against measurement (Sakano et al., arXiv:1205.3005)."}, "notes": ["The bands, and so the gap, were made self-consistent with spin–orbit coupling, with no atom moved.", "The crystal has an inversion, which with time reversal keeps every level twofold, so no band's spins are split.", "Coordinates of k are in the reciprocal axes of the conventional cell.", "The remaining notes are on the crystal's structure and ground state.", "In a crystal of molecules, the gap in r²SCAN+rVV10 was typically 35 to 45% narrower than by G₀W₀ in our tests."], "structure": {"cell": {"a": 4.949, "b": 8.434, "c": 10.684, "alpha": 81.01, "beta": 88.53, "gamma": 87.71}, "sites": [["C", "2i", 0.0005, 0.3084, 0.1585], ["C", "2i", 0.0856, 0.0122, 0.5553], ["C", "2i", 0.1025, 0.4579, 0.3085], ["C", "2i", 0.2143, 0.5913, 0.8829], ["C", "2i", 0.2511, 0.4585, 0.8186], ["C", "2i", 0.2972, 0.8804, 0.5872], ["C", "2i", 0.4853, 0.2136, 0.7974], ["H", "2i", 0.0397, 0.9823, 0.3594], ["H", "2i", 0.185, 0.1273, 0.5378], ["H", "2i", 0.2145, 0.5751, 0.449], ["H", "2i", 0.3406, 0.6108, 0.9595], ["H", "2i", 0.31, 0.1396, 0.8198], ["H", "2i", 0.3336, 0.8484, 0.1618], ["H", "2i", 0.4072, 0.3978, 0.4332], ["H", "2i", 0.4035, 0.1881, 0.3], ["H", "2i", 0.4906, 0.7553, 0.3049], ["O", "2i", 0.3158, 0.7602, 0.5357], ["O", "2i", 0.4553, 0.3562, 0.8558], ["O", "2i", 0.4615, 0.9067, 0.6761], ["N", "2i", 0.0961, 0.4318, 0.726], ["N", "2i", 0.1607, 0.3261, 0.2528], ["N", "2i", 0.2535, 0.4781, 0.4058], ["Cl", "2i", 0.075, 0.1424, 0.0843]], "relaxed_in": "r²SCAN+rVV10", "starting_structure": "a measured one from the Crystallography Open Database"}, "values": {"r²SCAN_gap_without_the_coupling_eV": 3.57, "r²SCAN_gap_with_the_coupling_eV": 3.57, "valence_top_at": "zone-boundary point k = (0.5, 0.5, 0)", "conduction_bottom_at": "near k = (0.5, 0.33, 0.42)", "valence_spin_splitting_meV": 0, "valence_spin_splitting_coefficient_α_eV_Å": 0, "conduction_spin_splitting_meV": 0, "conduction_spin_splitting_coefficient_α_eV_Å": 0}, "ground_state": {"method": "r²SCAN+rVV10", "program": "dft", "energy_above_hull_meV_per_atom": 219, "magnetic_order": "none"}, "notes_on_the_results": {"notes": ["Without the coupling, neither edge is a threefold level that lies clear of the other bands, so no split-off energy is given."]}, "run_times": {"this_property": ["r²SCAN single point, 2 runs (46 atoms): 5 s (24 k-points) and 18 s (96 k-points) on 16 vCPUs.", "r²SCAN single point with band energies, 3 runs (46 atoms, 24 k-points): from 9 s (bands at 30 k-points) to 21 s (bands at 126 k-points) on 16 vCPUs, summing to 40 s.", "r²SCAN+SOC single point with band energies (46 atoms, 24 k-points, with a search for the band edges over many further k-points): 26 s on 16 vCPUs (AMD EPYC).", "Together these used 24 vCPU-minutes."]}}